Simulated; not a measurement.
{"formula": "AuIn", "space_group": "Cmcm", "property": "relaxed structure and formation energy", "method": {"name": "r²SCAN", "program": "dft", "known_error": "On alloys and other crystals with few anions or none in our tests, it missed measured formation enthalpies by 0.05 eV per atom and volumes by 1.5% on average. Its competing phases and elements may have used any of our builds. Put on one zero, their energies agreed within 0.13 meV per atom in nine of ten, but about one magnetic run in fifty ended in another state."}, "notes": ["A learned potential took the relaxation's first steps, and DFT finished it. No distortion of lower symmetry was looked for, except any that an order of spins or orbitals brings, so the crystal may be unstable against one.", "The values with spin–orbit coupling rest on a further run, with no atom moved. All the others leave it out.", "The hull is built from a list of measured and predicted phases of these elements, in the same method. Most of those were relaxed by a learned potential and then loosely by DFT, which in a few left the potential's cell as it was.", "In our tests the cohesive energies of 22 transition metals missed by 0.4 eV per atom on average, and a compound carries its elements' errors in proportion.", "The states at the Fermi level are averaged over about 0.1 eV.", "The formation energy is relative to fcc Au and tetragonal In."], "values": {"formation_energy_eV_per_atom": -0.273, "energy_above_hull_meV_per_atom": 7, "cohesive_energy_eV_per_atom": 3.18, "band_gap_eV": 0.0, "states_at_fermi_level_per_eV_per_atom": 0.29, "unenhanced_sommerfeld_coefficient_mJ_per_K2_per_mol_of_atoms": 0.68, "density_g_per_cm3": 12.28, "volume_Å3_per_atom": 21.08, "magnetic_order": "none", "formation_energy_with_spin_orbit_eV_per_atom": -0.278, "band_gap_with_spin_orbit_eV": 0.0, "states_at_fermi_level_with_spin_orbit_per_eV_per_atom": 0.29, "dimensions_of_bonding": 3, "is_polar": false, "nearest_neighbours_Å": {"Au–In": 2.8}, "neighbours": {"Au": "7 In (1 at 2.80, 4 at 2.89 and 2 at 3.14 Å) and 2 Au at 2.89 Å", "In": "7 Au (1 at 2.80, 4 at 2.89 and 2 at 3.14 Å)"}, "shortest_distances_of_other_pairs_Å": {"In–In": 3.59}, "lowest_mixture_of_other_formulas": [{"formula": "Au3In4", "space_group": "C2/m", "share_of_atoms": 0.583, "formation_energy_eV_per_atom": -0.29, "structure_is_from": "Alexandria"}, {"formula": "Au3In2", "space_group": "P-3m1", "share_of_atoms": 0.417, "formation_energy_eV_per_atom": -0.217, "structure_is_from": "the Materials Project"}], "energy_above_that_mixture_meV_per_atom": -13}, "measured": ["Measured on AuIn (phase not stated): band gap 0 eV (a metal, no gap).", "Measured on AuIn (phase not stated): formation enthalpy -10.8 kcal/mol (298.15 K).", "Measured on AuIn (phase not stated): formation enthalpy -0.234 eV/atom (298.15 K)."], "structure": {"cell": {"a": 3.696, "b": 10.678, "c": 4.272}, "sites": [["Au", "4c", 0, 0.0911, 0.25], ["In", "4c", 0, 0.3535, 0.25]], "relaxed_in": "r²SCAN", "before_relaxation": {"source": "a calculated one from the Open Quantum Materials Database", "space_group": "Cmcm", "cell": {"a": 3.715, "b": 10.766, "c": 4.347}, "sites": [["Au", "4c", 0, 0.0903, 0.25], ["In", "4c", 0, 0.3534, 0.25]]}}, "notes_on_the_results": {"notes": ["The crystal lies 7 meV per atom above another structure of this formula, one from our own calculations in space group Cmcm too but with its atoms arranged differently. That structure has a formation energy of −0.280 eV per atom and 22.4 Å³ per atom, and is listed with 4 atoms in its primitive cell. On its own mesh of k-points, that structure's gap is zero in r²SCAN.", "The relaxed crystal is itself among the listed phases, one from OQMD.", "No lower state came from starting with parallel spins."]}, "run_times": {"relaxation_and_ground_state": ["The learned potential PET-MAD, first guess at the structure, which DFT may not use (4 atoms): 12 s on 4 vCPUs (AMD EPYC).", "r²SCAN single point, 4 runs (4 atoms): from 6 s (120 k-points, spin-polarised) to 10 s (420 k-points, spin-polarised, light settings) on 4 vCPUs (AMD EPYC), summing to 32 s.", "r²SCAN relaxation (4 atoms, 480 k-points, 7 steps): 14 s on 4 vCPUs (AMD EPYC).", "r²SCAN relaxation (4 atoms, 2,700 k-points, 6 steps): 16 s on 16 vCPUs (AMD EPYC).", "r²SCAN single point with band energies (4 atoms, 540 k-points, bands at 401 k-points): 13 s on 4 vCPUs (AMD EPYC).", "r²SCAN single point with density of states (4 atoms, 1,944 k-points): 21 s on 4 vCPUs (AMD EPYC).", "r²SCAN+SOC single point with density of states (4 atoms, 1,944 k-points): 26 s on 16 vCPUs (AMD EPYC).", "Together these used 17 vCPU-minutes."]}}